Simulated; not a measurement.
{"formula": "Ti3Zn", "space_group": "Pmmn", "property": "relaxed structure and formation energy", "method": {"name": "r²SCAN", "program": "dft", "known_error": "On alloys and other crystals with few anions or none in our tests, it missed measured formation enthalpies by 0.05 eV per atom and volumes by 1.5% on average. Its competing phases and elements may have used any of our builds. Put on one zero, their energies agreed within 0.13 meV per atom in nine of ten, but about one magnetic run in fifty ended in another state."}, "notes": ["A learned potential took the relaxation's first steps, and DFT finished it. No distortion of lower symmetry was looked for, except any that an order of spins or orbitals brings, so the crystal may be unstable against one.", "The hull is built from a list of measured and predicted phases of these elements, in the same method. Most of those were relaxed by a learned potential and then loosely by DFT, which in a few left the potential's cell as it was.", "In our tests the cohesive energies of 22 transition metals missed by 0.4 eV per atom on average, and a compound carries its elements' errors in proportion.", "The states at the Fermi level are averaged over about 0.1 eV.", "A label such as Ti1 counts that element's sites, in the structure's order.", "The formation energy is relative to ω-Ti (lower in r²SCAN than its usual form) and hcp Zn."], "caution": "Some of these results are doubtful; see the notes after them.", "structure": {"origin_choice": 2, "cell": {"a": 4.67, "b": 5.528, "c": 5.022}, "sites": [["Ti", "2a", 0.25, 0.25, 0.1364], ["Ti", "4e", 0.25, 0.0029, 0.6517], ["Zn", "2b", 0.25, 0.75, 0.1617]], "relaxed_in": "r²SCAN", "before_relaxation": {"source": "a calculated one from the Open Quantum Materials Database", "space_group": "Pmmn", "origin_choice": 2, "cell": {"a": 4.667, "b": 5.524, "c": 5.01}, "sites": [["Ti", "2a", 0.25, 0.25, 0.1429], ["Ti", "4e", 0.25, 0.0026, 0.6522], ["Zn", "2b", 0.25, 0.75, 0.1625]]}}, "values": {"formation_energy_eV_per_atom": -0.101, "energy_above_hull_meV_per_atom": 34, "cohesive_energy_eV_per_atom": 3.98, "band_gap_eV": 0.0, "states_at_fermi_level_per_eV_per_atom": 0.65, "unenhanced_sommerfeld_coefficient_mJ_per_K2_per_mol_of_atoms": 1.52, "density_g_per_cm3": 5.35, "volume_Å3_per_atom": 16.21, "magnetic_order": "antiferromagnetic", "kind_of_order_is_decided_in_this_method": true, "net_moment_μB_per_formula_unit": 0.0, "dimensions_of_bonding": 3, "is_polar": false, "nearest_neighbours_Å": {"Ti–Ti": 2.73, "Ti–Zn": 2.77}, "neighbours": {"Ti1": "4 Zn at 2.77 Å and 8 Ti (2 at 2.79, 4 at 2.92 and 2 at 2.93 Å) [anticuboctahedron]", "Ti2": "8 Ti at 2.73 to 2.93 Å and 4 Zn (1 at 2.83, 2 at 2.86 and 1 at 2.92 Å) [anticuboctahedron]", "Zn": "12 Ti at 2.77 to 2.92 Å [anticuboctahedron]"}, "shortest_distances_of_other_pairs_Å": {"Zn–Zn": 3.97}, "lowest_mixture_of_other_formulas": [{"formula": "Ti2Zn", "space_group": "I4/mmm", "share_of_atoms": 0.75, "formation_energy_eV_per_atom": -0.18, "structure_is_from": "the Materials Project"}, {"formula": "Ti", "share_of_atoms": 0.25}], "energy_above_that_mixture_meV_per_atom": 34}, "notes_on_the_results": {"notes": ["Another structure of this formula, one built by analogy with a form of Ti₃Hg, in space group Pm-3n, lies 24 meV per atom below the crystal. That structure has a formation energy of −0.125 eV per atom and 16.0 Å³ per atom, and is listed with 8 atoms in its primitive cell. On its own mesh of k-points, that structure's gap is zero in r²SCAN.", "DFT often gives a metal weak moments that the real one lacks, so this one's may not be real."]}, "run_times": {"relaxation_and_ground_state": ["The learned potential PET-MAD, first guess at the structure, which DFT may not use (8 atoms): 9 s on 4 vCPUs (Intel Xeon).", "r²SCAN single point, 19 runs (8 atoms): from 10 s (240 k-points, light settings) to 2.9 min (240 k-points, spin-polarised, light settings) on 4 vCPUs (Intel Xeon), summing to 21 min.", "r²SCAN single point, 14 runs (spin-polarised): from 6 s (16 atoms, 5×5×5 k-mesh, light settings) to 35 s (16 atoms, 120 k-points, light settings) on 16 vCPUs, summing to 3.9 min.", "r²SCAN relaxation, 3 runs (8 atoms): from 6 s (672 k-points, 6 steps) to 31 s (300 k-points, spin-polarised, 5 steps) on 16 vCPUs, summing to 48 s.", "r²SCAN single point with band energies (8 atoms, 672 k-points, bands at 486 k-points, spin-polarised): 34 s on 16 vCPUs (Intel Xeon).", "Together these used 2.8 vCPU-hours."]}}